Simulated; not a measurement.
{"formula": "Mo3Sb7", "space_group": "Im-3m", "property": "the elastic constants, and the bulk, shear and Young's moduli, in a hybrid", "method": {"name": "small strains in a hybrid, starting from the crystal as relaxed in r²SCANh", "program": "dft", "run_in": "r²SCANh", "as_run": ["The DFT code strained the relaxed crystal in r²SCANh. Its stresses are corrected for a coarse k-mesh by runs of r²SCAN. r²SCAN has next to no gap there, so a second coarse mesh checks that correction. With unscreened exchange a metal's shear constants may be further off."], "in_general": "The crystal is strained slightly along each independent direction, in the hybrid that relaxed it and its own magnetic order. Each cell's atoms are relaxed on a coarse k-mesh, and r²SCAN's change of stress on a fine one corrects for that, except in a magnetic or correlated insulator, or where a strain nearly closes r²SCAN's gap. The moduli are Hill's means at 0 K. The DFT code relaxes the crystal and each strained cell's atoms, and gives the stresses. Our own scripts combine them and fit the constants.", "caveats": ["Those differ slightly, which adds to the error of any difference between the runs, and can by itself fail a check."]}, "caution": "Some of these results are doubtful; see the notes after them.", "structure": {"cell": {"a": 9.582}, "sites": [["Mo", "12e", 0.3418, 0, 0], ["Sb", "12d", 0.25, 0, 0.5], ["Sb", "16f", 0.1599, 0.1599, 0.1599]], "relaxed_in": "r²SCANh", "starting_structure": "a calculated one from the Alexandria database"}, "values": {"bulk_modulus_in_GPa": 128, "shear_modulus_in_GPa": 53, "Young's_modulus_in_GPa": 139}, "notes_on_the_results": {"notes": ["The DFT code strained the relaxed crystal in r²SCANh. Its stresses are corrected for a coarse k-mesh by runs of r²SCAN. r²SCAN has next to no gap there, so a second coarse mesh checks that correction. With unscreened exchange a metal's shear constants may be further off.", "Elastic constants in GPa (atoms relaxed under strains of about 2%): C₁₁ = 170, C₁₂ = 107, C₄₄ = 74.3.", "A polycrystal, by Hill's mean: bulk modulus 128 GPa, shear modulus 52.7 GPa, Young's modulus 139 GPa, Poisson's ratio 0.32.", "A strain moves atoms by up to 0.14 Å, so a constant may depend on the strain's size.", "With 27 k-points on the coarse mesh in place of 8, the bulk and shear moduli are 128 and 52.5 GPa, and single strains' stiffnesses move by up to 2%.", "Held at r²SCANh's lattice and not its own, and with its atoms relaxed, r²SCAN gives a bulk modulus of 123 GPa and a shear modulus of 58.2 GPa."], "on_the_method": {"caveats": ["With 27 k-points on the coarse mesh in place of 8, the bulk and shear moduli are 128 and 52.5 GPa, and single strains' stiffnesses move by up to 2%."]}}, "run_times": {"this_calculation": ["r²SCAN relaxation in a fixed cell for the elastic constants, 3 runs (20 atoms, 7×7×7 k-mesh): from 36 s (5 steps) to 3.4 min (7 steps) on 16 vCPUs (AMD EPYC), summing to 6.6 min.", "r²SCANh relaxation in a fixed cell for the elastic constants, 2 runs (20 atoms, 2×2×2 k-mesh): 6.5 min (6 steps) and 24 min (15 steps) on 16 vCPUs.", "r²SCAN single point for the elastic constants, 4 runs (20 atoms): from 6 s (2×2×2 k-mesh) to 8 s (3×3×3 k-mesh) on 4 vCPUs (AMD EPYC), summing to 28 s.", "r²SCAN single point for the elastic constants, 2 runs (20 atoms, 7×7×7 k-mesh): 20 to 49 s each on 16 vCPUs.", "r²SCANh single point for the elastic constants, 2 runs (20 atoms, 3×3×3 k-mesh): 84 s to 6.2 min each on 16 vCPUs.", "Together these used 12 vCPU-hours."]}}